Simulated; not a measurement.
{"formula": "Pd2AuSn4", "space_group": "C2/m", "property": "electric field gradients and quadrupole couplings", "method": {"name": "r²SCAN", "program": "our DFT code", "known_error": "These runs use's own PAW data, which differ from the ground state's."}, "notes": ["The gradients are for atoms at rest. Vzz is the tensor's principal value of largest size. A coupling is the size of eQVzz/h, for the isotope's tabulated quadrupole moment Q (Stone, IAEA, INDC(NDS)-0833, 2021). A site's number counts its element's sites in the structure's order.", "Spin–orbit coupling is left out, which can move the gradients at and beside Au and Sn. In our tests it moved some heavy elements' by next to nothing, and Bi's in Bi₂Se₃ by over half."], "caution": "Some of these results are doubtful; see the notes after them.", "structure": {"cell": {"a": 13.089, "b": 4.023, "c": 6.699, "beta": 118.55}, "sites": [["Pd", "4i", 0.2518, 0, 0.2919], ["Au", "2a", 0, 0, 0], ["Sn", "4i", 0.1043, 0, 0.4749], ["Sn", "4i", 0.3593, 0, 0.0339]], "relaxed_in": "r²SCAN", "starting_structure": "a calculated one from the Alexandria database"}, "values": {"sites": {"Pd": {"Vzz_1e21_V_per_m2": -3.58, "asymmetry": 0.35, "isotope": "105Pd", "quadrupole_coupling_size_MHz": 57.1, "highest_NQR_line_MHz": 16.8}, "Au": {"Vzz_1e21_V_per_m2": -11.4, "asymmetry": 0.8, "Vzz_axis": "at 42° to its shortest bond (to Sn)", "isotope": "197Au", "quadrupole_coupling_size_MHz": 150, "highest_NQR_line_MHz": 82.7}, "Sn1": {"Vzz_1e21_V_per_m2": -10.3, "asymmetry": 0.54}, "Sn2": {"Vzz_1e21_V_per_m2": 10.7, "asymmetry": 0.68}}}, "ground_state": {"method": "r²SCAN", "program": "our DFT code", "energy_above_hull_meV_per_atom": 49, "magnetic_order": "none"}, "notes_on_the_results": {"notes": ["By Löwdin's projections in our DFT code, Au's d orbitals hold 9.59 electrons, and dxy + dx²−y² − (dxz + dyz)/2 − dz² is 0.00, with z along the axis of Vzz. These counts move charge from anions to cations, so they compare only between sites with like neighbours, and to about 0.03 electron. A positive imbalance makes Vzz more positive, but uneven p orbitals, which aren't counted, often outweigh it.", "The gradient at Pd is what is left of large parts that cancel. In our repeats of gradients over 0.3 × 10²¹ V/m² that passed our other checks, our DFT code's and VASP's sizes differed by over a quarter at 3 of 36 sites of Pd.", "The gradient at Au is less sure than the known error says. Those of linear gold(I) were 11 to 38% too small, and those of square-planar gold(III) up to 1.9 mm/s off, most of all where the measured one is near zero.", "At Pd, Sn1 and Sn2, a coarser mesh of k-points may change the gradient by up to a quarter, or by 0.04 × 10²¹ V/m² where it is small.", "The remaining notes are on the crystal's structure and ground state.", "The crystal lies 49 meV per atom above another structure of this formula, one built by analogy with a form of Ni₂AuSn₄, in space group R-3m."]}, "run_times": {"this_property": ["Our DFT code, r²SCAN single point with electric field gradients (7 atoms, 2,560 k-points): 53 s on 16 vCPUs (Intel Xeon).", "Our DFT code, r²SCAN single point with electric field gradients on a coarser k-mesh as a check (7 atoms, 1,296 k-points): 78 s on 4 vCPUs (Intel Xeon).", "Our DFT code, r²SCAN single point (7 atoms, 640 k-points): 19 s on 16 vCPUs (Intel Xeon).", "Together these used 24 vCPU-minutes."]}}